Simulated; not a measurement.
{"formula": "CuIBr", "space_group": "P2_1/c", "property": "Bader charges", "method": {"name": "r²SCAN+U+rVV10 (U = 3 eV on Cu), with Bader's analysis of the density", "program": "our DFT code", "known_error": "In our tests on over 100 crystals, our DFT code's and VASP's mean charges of an element differed by 0.01 e in the median, and by about 0.3 e at most, in perchlorates, where our DFT code's match a calculation with all the electrons."}, "notes": ["A Bader charge is not an oxidation state: in a salt it's usually smaller, and in an alloy it also counts how the atoms share the space.", "Our own script averages the atoms' charges, and gives any maximum of the density on a bond between two like atoms of a non-metal or metalloid to those atoms.", "Electrons between the atoms, as in an electride, count as an atom's unless the density has a maximum there.", "The values leave out spin–orbit coupling."], "caution": "The crystal's structure or ground state is in some doubt; see the notes after the results.", "structure": {"cell": {"a": 7.253, "b": 6.157, "c": 7.879, "beta": 94.76}, "sites": [["Cu", "4e", 0.143, 0.1061, 0.1565], ["I", "4e", 0.4883, 0.1141, 0.237], ["Br", "4e", 0.0124, 0.7545, 0.6043]], "relaxed_in": "r²SCAN+U+rVV10 (U = 3 eV on Cu)", "starting_structure": "a calculated one from the Alexandria database"}, "values": {"mean_charges_e": {"Cu": 0.54, "I": -0.07, "Br": -0.46}, "mean_basin_volumes_Å3": {"Cu": 15.4, "I": 40.6, "Br": 31.6}}, "ground_state": {"method": "r²SCAN+U+rVV10", "program": "our DFT code", "energy_above_hull_meV_per_atom": 58, "magnetic_order": "none"}, "notes_on_the_results": {"notes": ["The remaining notes are on the crystal's structure and ground state.", "The crystal comes out as a metal with its U, which suits insulators: a U favours moments, and an order of charges or orbitals that would open a gap can be missed."]}, "run_times": {"this_property": ["Our DFT code, r²SCAN+U+rVV10 single point with Bader charges (12 atoms, 252 k-points): 22 s on 16 vCPUs (AMD EPYC)."]}}